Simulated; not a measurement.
{"formula": "Cr2SnPoO8", "space_group": "Cmmm", "property": "magnetic ground state among collinear orders", "method": {"name": "r²SCAN+U (U = 1 eV on Cr)", "program": "dft", "known_error": "On oxides and halides with a U in our tests, it told rightly whether a magnet has a net moment or is an antiferromagnet in 158 of 184, missed measured ordered moments by 0.3 μB on average, and gave an order to 10 of 11 that really have none."}, "notes": ["The moments are spins alone, and a site's is that within a sphere whose radius is about 0.4 of its atom's shortest bond.", "A label such as O2 counts that element's sites, in the structure's order.", "The values with spin–orbit coupling rest on a further run, with no atom moved and the spins started along c. All the others leave it out.", "Nearly all the compounds of Po from which the hull is built are copies of like elements' compounds, so a missing competing phase is likelier than usual."], "caution": "Some of these results are doubtful; see the notes after them.", "structure": {"cell": {"a": 6.516, "b": 6.623, "c": 6.34}, "sites": [["Cr", "4k", 0, 0, 0.2421], ["Sn", "2b", 0.5, 0, 0], ["Po", "2c", 0.5, 0, 0.5], ["O", "4g", 0.1871, 0, 0], ["O", "4h", 0.1825, 0, 0.5], ["O", "8n", 0, 0.2978, 0.2469]], "relaxed_in": "r²SCAN+U (U = 1 eV on Cr)", "starting_structure": "a guess, made by putting other elements into another crystal's structure, with its cell estimated from like compounds, by learned potentials and a fit to DFT's volumes"}, "values": {"magnetic_order": "antiferromagnetic", "kind_of_order_is_decided_in_this_method": true, "net_moment_μB_per_formula_unit": 0.0, "site_moments_μB": {"Cr": [2.33, -2.33], "O2": [0.07, -0.07]}, "with_spin_orbit": {"sizes_of_spin_moments_μB": {"Cr": 2.33}}, "without_it_on_the_same_k_points": {"sizes_of_spin_moments_μB": {"Cr": 2.33}}, "list_of_orders": [{"order": "the ground state's order (spins opposed in none of the Cr–Cr pairs at 3.06 Å, none at 3.28 Å and all at 4.65 Å)", "energy_meV_per_magnetic_atom": -3.9}, {"order": "parallel spins", "energy_meV_per_magnetic_atom": 0}, {"order": "spins opposed in none of the Cr–Cr pairs at 3.06 Å, none at 3.28 Å and half at 4.65 Å", "energy_meV_per_magnetic_atom": 3.1}, {"order": "spins opposed in all of the Cr–Cr pairs at 3.06 Å, none at 3.28 Å and all at 4.65 Å", "energy_meV_per_magnetic_atom": 6.1}]}, "ground_state": {"method": "r²SCAN+U", "program": "dft", "energy_above_hull_meV_per_atom": 116}, "notes_on_the_results": {"notes": ["By their coarse meshes of k-points, the list's energies can be several meV off.", "Spins are parallel out to 3.27 Å, and opposed in all of the Cr–Cr pairs at 4.65 Å and in all at 5.57 Å. The spins form alternating (010) layers, 3.3 Å apart.", "This is the lowest state found from 13 collinear starts. The list's distances and energies, per Cr, are from rougher runs with fewer k-points, on the structure relaxed from parallel spins. With the two compared states relaxed and with the full k-points, this state lies 4.1 meV per Cr below parallel spins. The list leaves out further states, from +8.0 up.", "The electrons with a U may settle in several states, and this is the lowest that a search found in this cell.", "The crystal comes out as a metal with its U, which suits insulators: a U favours moments, and an order of charges or orbitals that would open a gap can be missed."]}}